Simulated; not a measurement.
{"formula": "Na4SrSi2Te6", "space_group": "C2", "property": "spin–orbit splittings at the band edges", "method": {"name": "r²SCAN with spin–orbit coupling", "program": "dft", "known_error": "In our tests on 11 semiconductors with no atom heavier than tellurium, r²SCAN's split-off energies were typically 5% under the measured ones (in Carrier and Wei, arXiv:cond-mat/0403409), while its gaps are usually too narrow, and its spin splittings have had only one test against measurement (Sakano et al., arXiv:1205.3005)."}, "notes": ["The bands, and so the gap, were made self-consistent with spin–orbit coupling, with no atom moved.", "Coordinates of k are in the reciprocal axes of the conventional cell.", "The remaining notes are on the crystal's structure and ground state.", "The gap in r²SCAN+rVV10 is typically 20 to 30% too narrow, by our tests.", "With spin–orbit coupling a gap in r²SCAN+rVV10 is usually too narrow, so it needn't be nearer the real one than the gap without."], "values": {"r²SCAN_gap_without_the_coupling_eV": 2.28, "r²SCAN_gap_with_the_coupling_eV": 2.16, "valence_top_at": "near k = (0, 0, 0.08)", "conduction_bottom_at": "near k = (0.62, 0, 0)", "valence_spin_splitting_meV": 21, "valence_spin_splitting_coefficient_α_eV_Å": 0.17, "conduction_spin_splitting_meV": 3}, "structure": {"cell": {"a": 7.644, "b": 13.218, "c": 8.387, "beta": 107.73}, "sites": [["Na", "2a", 0, 0, 0], ["Na", "2a", 0, 0.3257, 0], ["Na", "2a", 0, 0.6621, 0], ["Na", "2b", 0, 0.83, 0.5], ["Sr", "2b", 0, 0.1632, 0.5], ["Si", "4c", 0.048, 0.4958, 0.6475], ["Te", "4c", 0.2316, 0.492, 0.255], ["Te", "4c", 0.2315, 0.6548, 0.7456], ["Te", "4c", 0.244, 0.3417, 0.748]], "relaxed_in": "r²SCAN+rVV10", "starting_structure": "a guess, made by putting other elements into another crystal's structure, and relaxing or resizing it with learned potentials"}, "ground_state": {"method": "r²SCAN+rVV10", "program": "dft", "energy_above_hull_meV_per_atom": 0, "magnetic_order": "none"}, "notes_on_the_results": {"notes": ["Without the coupling, neither edge is a threefold level that lies clear of the other bands, so no split-off energy is given.", "Spins at the valence edge: the band's two branches lie 21 meV apart. The edge lies 0.066 Å⁻¹ from Γ, where time reversal makes them meet, and 5.9 meV higher than the band there. Near Γ they part by 2αk, with a linear coefficient α of 0.17 eV Å roughly along [0 0 1] and next to nothing across it. The spins keep mostly to one axis, roughly along [1 0 3]. Their component along it makes up 100% of their squared length, with each direction of k weighted by its splitting squared. Rashba's pattern makes up 1% of the spins' squared length, with the same weights.", "Spins at the conduction edge: the band's two branches lie 3.1 meV apart. The edge is a valley away from the k-points at which time reversal makes them meet, so it has no linear coefficient."]}, "run_times": {"this_property": ["r²SCAN single point, 2 runs (13 atoms): 21 s (3×3×3 k-mesh) and 59 s (100 k-points) on 4 vCPUs (Intel Xeon).", "r²SCAN single point with band energies (13 atoms, 3×3×3 k-mesh, bands at 74 k-points): 21 s on 16 vCPUs (Intel Xeon).", "r²SCAN single point with band energies, 2 runs (13 atoms, 3×3×3 k-mesh): 41 s (bands at 23 k-points) and 43 s (bands at 32 k-points) on 4 vCPUs (Intel Xeon).", "r²SCAN+SOC single point with band energies (13 atoms, 3×3×3 k-mesh, with a search for the band edges over many further k-points): 34 s on 16 vCPUs (AMD EPYC).", "Together these used 26 vCPU-minutes."]}}